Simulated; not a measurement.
{"formula": "Ba2CuAu6Sn", "space_group": "C2/m", "property": "electric field gradients and quadrupole couplings", "method": {"name": "r²SCAN", "program": "dft", "known_error": "These runs use's own PAW data, which differ from the ground state's."}, "notes": ["The gradients are for atoms at rest. Vzz is the tensor's principal value of largest size. A coupling is the size of eQVzz/h, for the isotope's tabulated quadrupole moment Q (Stone, IAEA, INDC(NDS)-0833, 2021). A site's number counts its element's sites in the structure's order.", "Spin–orbit coupling is left out, which can move the gradients at and beside Au and Sn. In our tests it moved some heavy elements' by next to nothing, and Bi's in Bi₂Se₃ by over half."], "caution": "Some of these results are doubtful; see the notes after them.", "structure": {"cell": {"a": 12.391, "b": 6.428, "c": 8.22, "beta": 128.5}, "sites": [["Ba", "4i", 0.258, 0, 0.7043], ["Cu", "2a", 0, 0, 0], ["Au", "4i", 0.245, 0, 0.1267], ["Au", "8j", 0.0303, 0.2277, 0.7787], ["Sn", "2d", 0, 0.5, 0.5]], "relaxed_in": "r²SCAN", "starting_structure": "a calculated one from the Alexandria database"}, "values": {"sites": {"Ba": {"Vzz_1e21_V_per_m2": 2.04, "asymmetry": 0.28, "isotope": "137Ba", "quadrupole_coupling_size_MHz": 11.7, "highest_NQR_line_MHz": 5.9}, "Cu": {"Vzz_1e21_V_per_m2": -3.41, "asymmetry": 0.22, "isotope": "63Cu", "quadrupole_coupling_size_MHz": 18.1, "highest_NQR_line_MHz": 9.15}, "Au1": {"Vzz_1e21_V_per_m2": -23.9, "asymmetry": 0.25, "Vzz_axis": "at 29° to its shortest bond (to Cu)", "isotope": "197Au", "quadrupole_coupling_size_MHz": 317, "highest_NQR_line_MHz": 160}, "Au2": {"Vzz_1e21_V_per_m2": -25.4, "asymmetry": 0.56, "Vzz_axis": "towards a neighbouring Sn", "isotope": "197Au", "quadrupole_coupling_size_MHz": 336, "highest_NQR_line_MHz": 177}, "Sn": {"Vzz_1e21_V_per_m2": 6.04, "asymmetry": 0.23}}}, "ground_state": {"method": "r²SCAN", "program": "dft", "energy_above_hull_meV_per_atom": 71, "magnetic_order": "none"}, "notes_on_the_results": {"notes": ["By Löwdin's projections in the DFT code, Au1's d orbitals hold 9.73 electrons, and dxy + dx²−y² − (dxz + dyz)/2 − dz² is +0.07, with z along the axis of Vzz; Au2's d orbitals hold 9.74 electrons, and dxy + dx²−y² − (dxz + dyz)/2 − dz² is +0.06, with z along the axis of Vzz. These counts move charge from anions to cations, so they compare only between sites with like neighbours, and to about 0.03 electron. A positive imbalance makes Vzz more positive, but uneven p orbitals, which aren't counted, often outweigh it.", "The gradient at Au1 and Au2 is less sure than the known error says. Those of linear gold(I) were 11 to 38% too small, and those of square-planar gold(III) up to 1.9 mm/s off, most of all where the measured one is near zero.", "At Ba, Cu and Sn, a coarser mesh of k-points may change the gradient by up to a quarter, or by 0.04 × 10²¹ V/m² where it is small."]}, "run_times": {"this_property": ["r²SCAN single point with electric field gradients (10 atoms, 1,600 k-points): 40 s on 16 vCPUs (Intel Xeon).", "r²SCAN single point with electric field gradients on a coarser k-mesh as a check (10 atoms, 720 k-points): 3.5 min on 4 vCPUs (Intel Xeon).", "r²SCAN single point (10 atoms, 360 k-points): 31 s on 16 vCPUs (Intel Xeon).", "Together these used 33 vCPU-minutes."]}}